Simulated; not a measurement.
{"material": "amorphous Ga₃₉Zn₃₉In₂₂ oxide", "nominal_atomic_percent": {"Ga": 16.92, "In": 9.54, "O": 56.62, "Zn": 16.92}, "how_its_cells_were_made": "The learned potential PET-MAD-S 1.6 cooled 6 melts of about 98 atoms (starting temperature 3300 to 3500 K) at 72 to 76 K/ps, with its pressure corrected to DFT's, to 45% of their starting temperature, and then to 300 K in a few ps. VASP, in r²SCAN+rVV10 without spin, then relaxed each glass's atoms and volume at 0 K. Springs kept the hot anions from pairing. So fast a quench leaves more disorder than a real glass has, and the composition may really crystallise or unmix.", "cell": "Number 3 of 6. One cell's values scatter about the glass's.", "atoms_in_the_cell": {"Ga": 17, "In": 9, "O": 56, "Zn": 17}, "structure": {"method": "A learned potential's quench, last relaxed in r²SCAN+rVV10 by our DFT code.", "cubic_cell_side_angstrom": 10.773, "positions_angstrom": {"Ga": [[0.26, 2.9, 9.45], [6.91, 0.33, 0.59], [3.81, 9.47, 8.17], [8.96, 8.33, 10.01], [4.0, 0.03, 1.57], [2.09, 5.99, 3.26], [3.48, 3.34, 9.71], [5.22, 1.36, 7.48], [3.09, 6.56, 9.1], [7.15, 6.34, 6.24], [4.82, 5.48, 0.98], [9.89, 10.07, 7.12], [10.47, 3.87, 1.95], [9.03, 0.8, 9.44], [2.64, 1.9, 4.98], [9.06, 9.37, 1.91], [10.53, 2.01, 6.54]], "In": [[4.38, 10.28, 4.97], [7.93, 6.56, 2.42], [0.28, 7.34, 7.96], [5.41, 8.17, 10.48], [3.9, 7.19, 6.11], [8.04, 3.87, 4.22], [10.04, 7.3, 4.79], [5.63, 4.23, 7.73], [1.56, 4.83, 6.6]], "O": [[4.49, 7.73, 8.35], [10.74, 1.06, 10.25], [1.02, 7.46, 3.56], [1.33, 2.85, 5.89], [9.1, 7.73, 1.05], [7.52, 5.19, 7.69], [10.47, 6.0, 6.33], [5.39, 5.65, 6.1], [6.52, 10.6, 5.35], [2.03, 2.38, 9.29], [0.06, 2.2, 2.56], [3.23, 9.21, 6.39], [3.48, 3.02, 3.78], [8.59, 10.08, 10.68], [3.31, 9.18, 2.27], [9.4, 6.52, 9.38], [5.41, 10.4, 8.03], [9.27, 3.32, 5.85], [2.59, 1.19, 1.32], [2.15, 0.16, 4.4], [5.75, 1.77, 1.19], [6.41, 2.52, 6.69], [10.62, 10.21, 2.47], [8.05, 5.97, 4.67], [10.14, 9.03, 8.71], [2.24, 6.72, 7.32], [9.01, 4.78, 2.53], [6.06, 7.01, 1.6], [9.71, 2.3, 8.26], [7.51, 10.31, 2.18], [2.72, 9.82, 9.5], [3.86, 1.22, 6.24], [3.81, 3.9, 0.66], [3.97, 6.76, 10.74], [8.31, 0.01, 7.81], [6.1, 4.15, 3.41], [10.46, 3.93, 0.12], [7.61, 8.06, 6.5], [0.7, 0.41, 7.36], [3.67, 4.8, 8.51], [1.39, 6.91, 9.76], [7.16, 7.98, 9.42], [4.81, 0.54, 3.22], [9.68, 0.57, 5.58], [3.88, 5.96, 2.66], [0.01, 8.76, 6.12], [8.06, 1.86, 3.87], [6.26, 4.9, 10.49], [8.61, 8.31, 3.59], [2.79, 5.58, 5.0], [0.39, 4.48, 8.34], [5.12, 8.22, 4.6], [5.31, 10.09, 0.39], [7.62, 1.64, 10.23], [1.35, 4.62, 2.33], [5.01, 2.54, 8.97]], "Zn": [[9.38, 4.5, 7.39], [2.56, 3.05, 2.0], [4.59, 7.82, 2.75], [1.55, 9.34, 2.99], [7.58, 5.95, 9.55], [6.36, 3.0, 10.62], [1.55, 0.42, 9.18], [0.16, 5.61, 10.23], [9.84, 1.01, 3.68], [6.73, 0.58, 3.52], [4.52, 4.79, 4.28], [1.51, 10.04, 5.97], [7.82, 1.33, 6.01], [7.12, 8.85, 4.77], [5.21, 2.55, 2.82], [7.0, 9.3, 7.86], [0.67, 0.85, 1.26]]}}, "density": {"method": "The volume that VASP's r²SCAN+rVV10 gave after the learned potential's quench.", "known_error": "It was 4% from the measured density (root mean square) in 45 oxide glasses and dense films.", "g_per_cm3": 5.61}, "thermal_conductivity": {"method": "Calculated by the harmonic theory of Allen and Feldman, in r²SCAN+rVV10 without spin, by our plane-wave PAW DFT code. That relaxed the cell's atoms again at its volume, to 0.003 eV/Å, and found its force constants by perturbation theory, at 500 eV and Γ. They were interpolated to 4×4×4 wavevectors, with the long-ranged forces of the Born charges. A mode's diffusivity sums its couplings to the others by the heat flux, and we gave that sum's delta function a Gaussian's standard deviation of 1 meV, which is four spacings of the lower half of the modes. The modes have Bose–Einstein statistics, and the structure is frozen at every temperature. Anharmonicity, the long free paths of sound waves, any electrons' heat and a film's interfaces are left out.", "known_error": "It usually reads low, and it failed its check on films. For about 55 bulk oxide glasses at room temperature, it gave a median 0.8 of the measured value, and 0.65 to 1.1 for eight in ten. About a quarter of those were measured as diffusivities, which we multiplied by our own heat capacities. For 19 oxide and nitride films the median was 0.8 too, but that range was 0.5 to 1.6, and it predicted the changes between one laboratory's films no better than assuming none. In–Zn and In–Ga–Zn oxides read 0.45 to 0.75, and no oxide of Hf or Zr could be checked. Other temperatures are nearly unchecked, and the cold values can be much lower still, as Si₃N₄'s was at 100 K.", "at_300_k_w_per_m_k": 0.796, "along_x_y_and_z_at_300_k_w_per_m_k": [0.819, 0.865, 0.705], "by_temperature_w_per_m_k": {"100 K": 0.464, "150 K": 0.6, "200 K": 0.692, "250 K": 0.754, "300 K": 0.796, "400 K": 0.848, "500 K": 0.876, "600 K": 0.892}}, "dielectric_response": {"method": "Perturbation theory in r²SCAN+rVV10 by our DFT code, on a shifted 2×2×2 mesh, with the ions' part from the harmonic modes at Γ. One soft mode can dominate that part in a cell.", "known_error": "These weren't themselves checked against measurements. In 356 oxide cells both constants were a median 2% above those of a method in VASP, whose static constant erred by about 25% against measured oxides. That one was 1.6 to 1.8 times too high for five of nine films with much La or Zr, and only 0.4 to 0.6 of the four highest measured constants, those of Nb₂O₅, SrTa₂O₆, LaLuO₃ and a bismuth borate.", "electronic_dielectric_constant": 3.96, "static_dielectric_constant": 13.7, "mean_born_charges_e": {"Ga": 2.91, "In": 3.16, "O": -2.03, "Zn": 2.09}}, "run_times": ["r²SCAN+rVV10 relaxation, perturbation theory with a field and Allen–Feldman sums in our DFT code (99 atoms): 676 s on 16 vCPUs (AMD EPYC)."]}